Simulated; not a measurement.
{"property": "adsorption energy", "adsorbate": "AlMe2Cl", "adsorbate_name": "chlorodimethylaluminium", "adsorbate_formula": "C2H6AlCl", "surface": "bare Cu(111)", "series": ["Adsorption of the methylaluminium chlorides on bare Cu(111), changing the number of Cl", "Adsorption of compounds of Al on bare Cu(111), changing the ligands", "Adsorption of the compounds MMe2Cl on bare Cu(111), changing the central atom M", "Adsorption of AlMe2Cl on the close-packed faces of bare metals, changing the metal", "Adsorption of AlMe2Cl on bare Cu, changing the face", "Adsorption of AlMe2Cl on the metals, nitrides and oxides that meet in selective deposition, changing the surface"], "definition": "The energy of the slab with one adsorbate, less those of the relaxed clean slab and the free adsorbate, so that a negative one means binding. It has no zero-point, thermal or spin–orbit term.", "method": "Plane-wave PAW DFT, with a dipole correction and Gaussian smearing of 0.2 eV, extrapolated to none. r²SCAN+rVV10 relaxed the slabs at a cutoff of 570 eV with a shifted 2×2 mesh, and their energies are single points with a shifted 4×4 mesh. rev-vdW-DF2 and vdW-DF2 each relaxed the lowest structure and its references again, with no search of its own (so a looser form may be lower in it) and with the slab scaled to its own lattice, at 510 eV (570 for vdW-DF2). The free adsorbate is in a box, at Γ with 0.01 eV of smearing, relaxed from a conformer that the learned potential OrbMol chose. The DFT code's cutoffs are the middle of a smooth edge, and its single points have its search for lower electronic states. The slab's runs have no spin.", "slab": "The slab was cut from the bulk crystal, with 4 atomic layers. The lowest 2 are held at the bulk's places. Its cell has 64 Cu, and one adsorbate on one side, which is 1.14 per nm².", "search": "The learned potential PET-MAD with D3 and another learned potential proposed poses from 240 starts and 68 further moves. DFT took a few steps in 10 trials, and went on to relax 5. The search was for the whole molecule, and didn't look for its reactions, whose products may lie much lower. Starts were put in contact, so a barrier may lie between the gas and a structure here.", "known_errors": "Against 16 measured energies of NH₃ and small organic molecules on Cu, Ag, Au and Pt, r²SCAN+rVV10 failed our check. It missed them by 0.22 eV on average (31% of their mean), always binding too strongly, and changes between like cases by 0.22 eV (42%). The other methods' errors in the energies were 11% in rev-vdW-DF2, 34% in vdW-DF2 and 55% in RPBE (4 cases). None of those adsorbates had Al or Cl. Against the RPA on its own structures, on Cu, Ru, Mo and TiN, r²SCAN+rVV10 bound molecules more strongly by 0.42 eV on average (44%, in 38 cases), and atoms and radicals by 0.45 eV (12%, in 17). rev-vdW-DF2 did so by 21% and 13%. In 70 random cases, two searches that were at least as thorough as this one differed by over 0.05 eV in five (by up to 1.2 eV, or about 50%), and in a sixth only one of them found a minimum with the molecule whole. So a lower structure is missed in a few per cent or more. In 25 cases, 1.3 to 2 times the area moved the energy by 0.02 eV on average (1%), and 0.19 at most. On ten metallic faces two more held layers moved CO's and O's energies by 0.06 eV on average (2%), and by 0.13 at most.", "notes": ["The energies count from a single molecule, but its vapour can be largely dimers or larger clusters, from which it would bind less strongly."], "adsorption_energy_eV": {"r²SCAN+rVV10": -1.32, "rev-vdW-DF2": -1.02, "vdW-DF2": -0.51}, "agreement": "The 3 functionals agree on the sign. They span 0.81 eV, or 61% of r²SCAN+rVV10's value.", "the_same_from_half_of_[AlMe2Cl]2_eV": {"r²SCAN+rVV10": -0.6, "rev-vdW-DF2": -0.38, "vdW-DF2": 0.02}, "log10_of_the_desorption_rate_per_s": {"about": "Only an estimate, which takes the binding energy for the barrier. Its prefactor of 1e16 per second is assumed, and could be off by two or three powers of ten. Each 0.1 eV of error in the energy is about another, and r²SCAN+rVV10 mostly binds too strongly, so the true rate is probably higher, and may lie outside the range. A reaction may come first.", "150 °C": {"r²SCAN+rVV10": 0, "range_over_the_functionals": [0, 10]}, "300 °C": {"r²SCAN+rVV10": 4, "range_over_the_functionals": [4, 12]}}, "in_r²SCAN+rVV10": {"geometry": {"about": "A bond here is a distance within 0.4 Å of the sum of two covalent radii, or 0.3 Å with H.", "binding": "Its Cl is bonded to 1 Cu of the surface; its Al is bonded to 3 Cu of the surface.", "bonds_to_the_surface": {"adsorbate Cl (which had bonds to 1 Al) to surface Cu": {"ang": [2.39], "bond_index_ICOBI": [0.13]}, "adsorbate Al (which had bonds to 2 C and 1 Cl) to surface Cu": {"ang": [2.63, 2.64, 2.8], "bond_index_ICOBI": [0.23, 0.23, 0.14]}}, "height_of_its_lowest_Al_over_the_outermost_Cu_ang": 2.28, "its_most_changed_bonds_free_and_adsorbed_ang": {"Al–Cl": [[2.112, 2.276]], "Al–C": [[1.937, 1.971], [1.937, 1.971]]}, "angles_free_and_adsorbed_deg": {"at its bonded Al": [[116.4, 116.5, 127.1], [106.9, 107.2, 119.5]]}, "largest_move_in_the_slab_but_for_H_ang": {"Cu": 0.1}, "shortest_distance_to_its_periodic_images_ang": 4.88}, "parts_of_the_energy_eV": {"straining_the_slab": 0.04, "straining_the_adsorbate": 0.68, "between_its_periodic_images_without_the_slab": -0.02, "joining_the_two_in_those_shapes": -2.02}, "rVV10's_term_within_the_whole_eV": -0.47, "bader_charges_e": {"net_on_the_adsorbate's_atoms": 0.05, "at_its_closest_bonds_before_and_after": {"adsorbate Cl (which had bonds to 1 Al)": [-0.85, -0.75], "adsorbate Al (which had bonds to 2 C and 1 Cl)": [2.36, 2.27], "surface Cu": [-0.03, 0.08]}}, "dipole_of_the_free_adsorbate_debye": 2.09, "work_function_clean_and_covered_eV": [4.93, 4.85], "d_band_centre_of_the_clean_site_from_the_fermi_level_eV": {"Cu": -2.61}, "structure": {"about": "In Å, from the slab's nearest atom, with z along the outward normal.", "cell_ang": [[10.07, 0.0, 0.0], [-5.035, 8.721, 0.0], [0.0, 0.0, 27.0]], "adsorbate": ["Al 1.52 0.86 2.18", "C 1.24 2.66 2.95", "H 1.10 2.49 4.03", "H 0.36 3.18 2.58", "H 2.10 3.31 2.82", "C 2.90 -0.32 2.95", "H 3.91 0.08 2.83", "H 2.89 -1.35 2.58", "H 2.69 -0.36 4.03", "Cl -0.46 -0.25 2.33"], "nearest_atoms_of_the_slab": ["Cu 0.00 0.00 0.00", "Cu 2.53 0.01 -0.09", "Cu 1.27 2.18 -0.09", "Cu 3.78 -2.18 -0.11", "Cu 0.00 4.37 -0.11", "Cu 2.52 4.36 -0.11", "Cu 5.04 0.00 -0.11", "Cu -2.54 0.00 -0.11", "Cu -1.27 -2.20 -0.11", "Cu 1.27 -2.20 -0.12", "Cu -1.27 2.20 -0.12", "Cu 3.78 2.18 -0.10"]}}, "as_the_other_functionals_relaxed_it": {"rev-vdW-DF2": {"lattice_longer_by_percent": 1.3, "bond_from_its_Cl_to_Cu_ang": 2.41}, "vdW-DF2": {"lattice_longer_by_percent": 5.4, "binding": "Its Cl is bonded to 1 Cu of the surface.", "bond_from_its_Cl_to_Cu_ang": 2.67}}, "orbital_levels_from_the_vacuum_eV": {"about": "An empty level within 1.2 eV of the vacuum is left out.", "r²SCAN+rVV10": {"free_adsorbate": {"highest_filled": -6.88}}}, "runs_below": "They are those on the slab with its adsorbate, and any that ran out of memory. The references' had like inputs, and are left out with their warnings. The first steps were stopped after six on purpose, which the DFT code can call a failure.", "run_times": ["relaxations with a learned potential, and not DFT, 2 runs (74 atoms): 2 to 19 s each on one shared H100.", "anneals by molecular dynamics, and relaxations with a learned potential, and not DFT (74 atoms): 42 s on one shared H100.", "search for poses with the learned potential PET-MAD-S 1.6.0 and D3 (74 atoms): 980 s on 16 vCPUs (AMD EPYC).", "r²SCAN+rVV10 first steps from several poses in the DFT code, 3 runs (74 atoms): 305 to 643 s each on 8 vCPUs (AMD EPYC).", "r²SCAN+rVV10 relaxation, 4 runs (74 atoms): 306 to 392 s each on 8 vCPUs (AMD EPYC).", "r²SCAN+rVV10 single point (74 atoms): 395 s on 16 vCPUs (AMD EPYC).", "rev-vdW-DF2 relaxation (74 atoms): 92 s on 8 vCPUs (AMD EPYC).", "rev-vdW-DF2 single point (74 atoms): 52 s on 16 vCPUs (AMD EPYC).", "vdW-DF2 relaxation (74 atoms): 362 s on 8 vCPUs (AMD EPYC).", "vdW-DF2 single point (74 atoms): 100 s on 16 vCPUs (AMD EPYC).", "run in the DFT code that needed more memory: 62 s on 8 vCPUs (AMD EPYC)."]}